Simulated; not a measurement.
{"formula": "C15H19NO3", "space_group": "P2_1", "property": "refractive index and optical absorption", "method": {"name": "r²SCAN+rVV10 by independent particles, moved to HSE06's gap, without excitons, local fields, phonons or spin–orbit coupling", "program": "dft", "known_error": "In our tests on three crystals of molecules or rare-gas atoms the refractive index was 6 to 9% too high, partly because their relaxed cells are denser than the measured ones."}, "notes": ["Local fields, which are strong in a molecule or a molecular ion, would lower the index most along its bonds, and can halve the birefringence, though they hardly changed a carbonate's.", "The onsets rest on HSE06's gap, which is too narrow in such crystals, and leave out excitons, which lower a real edge and so take back much of that error, or reverse it. In our two tests, that gap lay 0.3 and 0.4 eV above the measured edge of absorption.", "Coordinates of k are in the reciprocal axes of the conventional cell.", "The remaining notes are on the crystal's structure and ground state.", "In a crystal of molecules, the gap in r²SCAN+rVV10 was typically 35 to 45% narrower than by G₀W₀ in our tests."], "values": {"refractive_index_at_long_wavelengths": 1.67, "electronic_permittivity": 2.8, "refractive_index_at_589_nm": 1.7, "refractive_index_at_589_nm_by_polarisation": {"at 38° from a": 1.62, "along b": 1.73, "at 21° from c": 1.75}, "birefringence_at_long_wavelengths": 0.115, "birefringence_at_589_nm": 0.127, "abbe_number": 40, "onset_of_direct_absorption_at_1_per_μm_eV": 5.37, "onset_above_band_gap_eV": 0.01, "onset_of_direct_absorption_at_10_per_μm_eV": 5.95, "direct_absorption_at_589_nm_per_μm": 0, "efficiency_of_an_ideal_solar_cell_0.5_μm_thick_by_direct_absorption_percent": 0.0}, "structure": {"cell": {"a": 7.505, "b": 9.201, "c": 9.501, "beta": 106.95}, "sites": [["C", "2a", 0.0242, 0, 0.1319], ["C", "2a", 0.012, 0.3717, 0.653], ["C", "2a", 0.0582, 0.5286, 0.0322], ["C", "2a", 0.1456, 0.2871, 0.5918], ["C", "2a", 0.1683, 0.7854, 0.3726], ["C", "2a", 0.1911, 0.3359, 0.4677], ["C", "2a", 0.2226, 0.1568, 0.6574], ["C", "2a", 0.2546, 0.7458, 0.8722], ["C", "2a", 0.2596, 0.5765, 0.0706], ["C", "2a", 0.2846, 0.4685, 0.841], ["C", "2a", 0.292, 0.6218, 0.7814], ["C", "2a", 0.3143, 0.2577, 0.4116], ["C", "2a", 0.3457, 0.0788, 0.6021], ["C", "2a", 0.3713, 0.4703, 0.0067], ["C", "2a", 0.3931, 0.1296, 0.4798], ["H", "2a", 0.0235, 0.1118, 0.9324], ["H", "2a", 0.022, 0.9739, 0.4096], ["H", "2a", 0.051, 0.1032, 0.1939], ["H", "2a", 0.0492, 0.4305, 0.0945], ["H", "2a", 0.14, 0.68, 0.3181], ["H", "2a", 0.1587, 0.9474, 0.1486], ["H", "2a", 0.1279, 0.4352, 0.4139], ["H", "2a", 0.1871, 0.1153, 0.7525], ["H", "2a", 0.2282, 0.7676, 0.4904], ["H", "2a", 0.199, 0.6348, 0.67], ["H", "2a", 0.2735, 0.8414, 0.3345], ["H", "2a", 0.251, 0.2872, -0.0012], ["H", "2a", 0.3213, 0.5872, 0.1891], ["H", "2a", 0.347, 0.2964, 0.314], ["H", "2a", 0.3658, 0.3957, 0.7931], ["H", "2a", 0.4012, 0.9769, 0.654], ["H", "2a", 0.4333, 0.6434, 0.776], ["H", "2a", 0.4897, 0.068, 0.4375], ["H", "2a", 0.5177, 0.5028, 0.0354], ["O", "2a", 0.2218, 0.8675, 0.8233], ["O", "2a", 0.2683, 0.7232, 0.015], ["O", "2a", 0.3633, 0.3292, 0.0653], ["N", "2a", 0.0966, 0.4048, 0.8113]], "relaxed_in": "r²SCAN+rVV10", "starting_structure": "a measured one from the Crystallography Open Database"}, "ground_state": {"method": "r²SCAN+rVV10", "program": "dft", "energy_above_hull_meV_per_atom": 164, "magnetic_order": "none"}, "notes_on_the_results": {"notes": ["Every transition is moved up by 1.04 eV, which makes the least direct gap 5.37 eV, as in HSE06. That is also its band gap, to within 0.02 eV.", "The transition across r²SCAN+rVV10's least direct gap, at the zone-boundary point k = (0.5, 0, −0.5), is weak: its Kane energy 2|p|²/m is 0.09 eV, as a mean over polarisations. The first transition at that point whose mean Kane energy is 1 eV or more lies 0.62 eV higher.", "The polarisations' onsets lie close together: their spread, from where one reaches 1 per μm to where all do, is 0.05 eV.", "Up to 12 eV, the mean ε₂, smoothed by 0.1 eV, has peaks of 5.9 at 6.3 eV, 1.1 at 7.6 eV and 0.93 at 8.4 eV.", "The remaining notes are on the crystal's structure and ground state.", "Its volume ends 5% smaller than in the measured structure from which it began. The calculation leaves out thermal and zero-point expansion."]}, "run_times": {"this_property": ["HSE06 single point with band energies (76 atoms, 12 k-points, bands at 6 k-points): 52 s on 16 vCPUs (Intel Xeon).", "r²SCAN+rVV10 single point with independent-particle optics (76 atoms, 24 k-points, 267 bands, k·p interpolation between the k-points): 44 s on 16 vCPUs (Intel Xeon).", "r²SCAN+rVV10 single point with independent-particle optics (76 atoms, 24 k-points, 1 k-point for the optics, 108 empty bands): 68 s on 16 vCPUs (Intel Xeon).", "Together these used 44 vCPU-minutes."]}}